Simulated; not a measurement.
{"formula": "Na2MgPuCl8", "space_group": "P2/m", "property": "effective masses", "method": {"name": "r²SCAN+rVV10 without spin–orbit coupling or phonons, as the bare bands' conductivity masses, averaged over each edge's carriers at 300 K", "program": "The DFT code and BoltzTraP2 26.3.1"}, "notes": ["A carrier's mass is the harmonic mean over directions.", "The distance to the next band is the least at one k-point, among the states within 0.1 eV of the edge.", "A density-of-states mass is that of one band with both spins which would hold as many carriers.", "The moments are held in their order, which a real crystal may have lost at 300 K. Another order, even of nearly the same energy, can halve or double a heavy mass.", "Values are capped at 50 mₑ. A heavier mass is only rough, and the interpolation's noise can make it far too light.", "In reality an actinide's 5f bands are much changed by spin–orbit coupling and by correlation, which are left out, so the figures for any edge that is made of them are only a rough guide.", "Coordinates of k are in the reciprocal axes of the conventional cell.", "The remaining notes are on the crystal's structure and ground state.", "A partly filled 5f shell has several states in r²SCAN, and a calculation can end in one that is up to 0.1 eV per atom above the lowest, with another gap and another ranking of the magnetic orders.", "r²SCAN puts the filled 5f levels of plutonium too high and the empty ones too low, so the real gap may be much wider than r²SCAN's, as it was by 1.5 to 2 eV in our tests of three dioxides.", "r²SCAN+rVV10 can choose the wrong magnetic order, or give one to a crystal that really has none."], "caution": "Some of these results are doubtful; see the notes after them.", "values": {"electron_mass_mₑ": 10, "electron_masses_by_direction_mₑ": {"along [101]": 3.5, "at 3° from [10−1]": "over 50", "along b": "over 50"}, "electron_density_of_states_mass_mₑ": 9.9, "effective_density_of_conduction_states_at_300_K_per_cm3": 7.8e+20, "conduction_bottom_at": "zone-boundary point k = (0.5, 0, 0)", "distance_to_the_next_conduction_band_of_its_spin_eV": 0.05, "distance_to_the_conduction_bottom_of_the_other_spin_eV": 1.11, "hole_mass_mₑ": 19, "hole_masses_by_direction_mₑ": {"at 11° from [10−1]": 16, "along b": 17, "at 14° from [101]": 25}, "hole_density_of_states_mass_mₑ": 10, "effective_density_of_valence_states_at_300_K_per_cm3": 8.5e+20, "valence_top_at": "zone-boundary point k = (0.5, 0, 0)", "distance_to_the_next_valence_band_of_its_spin_eV": 0.07, "distance_to_the_valence_top_of_the_other_spin_eV": 0.04}, "structure": {"cell": {"a": 6.042, "b": 7.913, "c": 6.396, "beta": 92.94}, "sites": [["Na", "2i", 0, 0.2303, 0], ["Mg", "1g", 0.5, 0, 0.5], ["Pu", "1h", 0.5, 0.5, 0.5], ["Cl", "2m", 0.2587, 0, 0.1936], ["Cl", "2n", 0.2444, 0.5, 0.164], ["Cl", "4o", 0.2729, 0.2493, 0.6499]], "relaxed_in": "r²SCAN+rVV10", "starting_structure": "a calculated one from the Alexandria database"}, "ground_state": {"method": "r²SCAN+rVV10", "program": "dft", "energy_above_hull_meV_per_atom": 42, "magnetic_order": "ferromagnetic", "kind_of_order_is_decided_in_this_method": false}, "notes_on_the_results": {"notes": ["Electrons, whose edge lies at the zone-boundary point k = (0.5, 0, 0): 3.54 mₑ along [101], 220 at 3° from [10−1] and 300 along b, with a harmonic mean of 10.3. Their density-of-states mass, that of one band with both spins which would hold as many carriers as all their valleys do, is 9.89 mₑ. At the edge's own wavevector, the next band of its spin lies 0.24 eV higher. Among the states within 0.1 eV of the edge, that vertical distance falls to about 0.05 eV. The other spin's edge lies about 1.11 eV higher.", "The gap of these bands, 0.99 eV, is well under HSE06's, 2.07, so their edges may be other states than the real ones, or have other shapes.", "The remaining notes are on the crystal's structure and ground state.", "The ground state's moments on plutonium are the spins alone, without the orbital moments that spin–orbit coupling brings. The real moments on plutonium, and their order, may be quite different, or they may vanish.", "The magnetic order is undecided, since the lowest states are too close to rank with confidence."], "on_the_method": {"known_error": "We have no test on magnets or on bands as narrow as its electrons' and holes', whose masses depend strongly on the functional, and whose real carriers often hop as small polarons."}}, "run_times": {"this_property": ["r²SCAN+rVV10 single point with band energies, 5 runs (12 atoms, 128 k-points, spin-polarised): from 42 s (bands at 1 k-point) to 2.0 min (bands at 320 k-points) on 16 vCPUs (Intel Xeon), summing to 7.2 min.", "BoltzTraP2, band interpolation and Boltzmann transport (12 atoms, 13 bands, 310 irreducible k-points): 6 s on 4 vCPUs (AMD EPYC).", "Together these used 1.9 vCPU-hours."]}}